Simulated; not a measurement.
{"formula": "AgZn2AlTe4", "space_group": "I-42m", "property": "point defect", "of": {"defect": "Si on Al's site"}, "method": {"name": "r²SCAN+rVV10 supercell at one k-point, searched from several starting structures in PBEsol, corrected for its size, and set against HSE06's band edges", "program": "VASP 6.6.1, with our DFT code for the band edges and the permittivity, and pydefect 0.10.1 for the correction", "known_error": "Twenty donors' levels were 0.15 eV from measured ones on average, but the seven deeper than 0.1 eV were 0.4 off and the worst 1.4; formation energies were 0.5 eV off for Schottky and Frenkel pairs, nearly all in halides, and a like calculation of neutral oxygen vacancies was 0.8 eV off."}, "notes": ["Charges from +1 to −3 were calculated, in a supercell of 48 atoms whose images lie 11.5 Å apart. There, at one mean-value k-point, away from Γ, VASP relaxed 18 defect structures with PBEsol, and then, with r²SCAN+rVV10, the best at each charge that the defect held. A relaxation stops, often at its first step in the second functional, once it is predicted to gain under 4 meV more in the first or 8 meV in the second, and that gain is counted. One that runs out of steps may have up to 50 meV left. The size correction (after Kumagai and Oba) uses a static permittivity of 10.0 to 10.1 by axis.", "Only the nearest neighbours are listed, so longer bonds may be left out.", "The remaining notes are on the crystal's structure and ground state.", "r²SCAN+rVV10 puts Cu's and Ag's filled d levels too high, so such a compound's gap is typically 0.6 to 1.1 eV too narrow, and can close.", "With spin–orbit coupling a gap in r²SCAN+rVV10 is usually too narrow, so it needn't be nearer the real one than the gap without."], "caution": "Some of these results are doubtful; see the notes after them.", "structure": {"cell": {"a": 6.202, "c": 12.129}, "sites": [["Ag", "2a", 0, 0, 0], ["Zn", "4d", 0, 0.5, 0.25], ["Al", "2b", 0, 0, 0.5], ["Te", "8i", 0.2406, 0.2406, 0.3719]], "relaxed_in": "r²SCAN+rVV10", "starting_structure": "a calculated one, made by putting other elements into a structure from the Materials Project or the Crystallography Open Database and relaxing it with the learned potential PET-OMat"}, "values": {"host_band_gap_eV": 2.08, "stable_charges": [1, -1], "further_charges_may_be_stable": true, "transition_levels": [{"charges": "+1/-1", "above_valence_band_eV": 1.51, "below_conduction_band_eV": 0.56}], "formation_energy_with_fermi_level_at_valence_band_top_eV": {"+1": -0.28, "0": 1.25, "-1": 2.75, "-2": 5.3, "-3": 7.86}, "formation_energy_with_fermi_level_in_mid_gap_eV": 0.76, "growth_for_these_energies": {"favours_the_defect": "most", "chemical_potentials_from_elements_at_0_K_eV": {"Si": -0.05, "Al": -1.28}, "in_equilibrium_with": ["the phases into which the crystal would decompose, in its place", "solid ZnTe from the Materials Project", "solid Ag₂Te from the Materials Project", "solid Si₂Te₃ from our own calculations"]}, "capture_of_a_carrier": {"charge_before": -1, "captures": "hole", "zero_phonon_line_eV": 1.51, "relaxation_energy_eV": 0.93, "mean_phonon_energy_meV": null, "huang_rhys_factor": null, "classical_barrier_to_nonradiative_capture_eV": null, "emission_peak_if_radiative_eV": 0.57, "emission_width_at_300_K_eV": 0.52}}, "ground_state": {"method": "r²SCAN+rVV10", "program": "our DFT code", "energy_above_hull_meV_per_atom": 5, "magnetic_order": "none"}, "notes_on_the_results": {"notes": ["Aligned by the mean electrostatic potential, HSE06's valence-band top lies 0.29 eV below r²SCAN+rVV10's, and its conduction-band bottom 0.18 eV above r²SCAN+rVV10's, whose gap is 1.61 eV with the supercell's settings. These values leave out spin–orbit coupling, which narrows the ground state's gap by 0.22 eV. Unless it is said below, a deep level stays put while those edges move, so its depth changes by that edge's shift.", "The level (+1/−1) takes more than one electron at once, but there the charge 0 lies 0.01 eV higher, so near that a negative U isn't shown.", "At a charge of +1, it has 4 Te at 2.55 Å, where Al had 4 Te at 2.62 Å. At a charge of −1, it has 3 Te at 2.66 Å, 1 Ag at 3.04 Å and 2 Zn at 3.08 to 3.12 Å, where Al had 4 Te at 2.62 Å (of which 1 Te is now 4.20 Å away), and lies 1.9 Å off the site.", "These energies put the crystal 5 meV per atom above its competing phases of other formulas, which is within the functional's error, so it is taken as level with them, which narrows the chemical potentials' range or fixes them.", "At a charge of −1 the defect can capture a hole from the valence-band top, which frees 1.51 eV. The atoms then rearrange, by 11.4 amu^½ Å in mass-weighted distance, and give 0.93 eV to phonons, so the emission peaks at 0.57 eV. Of that relaxation, 0.04 eV is the correction for the cell's size, mostly for the ions' polarisation beyond it. The motion and its forces are only those within the cell. An atom moves by 1.5 Å or more, so that distance is too long if a like site lies nearer. By the forces that set off that motion, the phonons' mean energy is 6 meV, and so the Huang–Rhys factor is 151. That makes the band 0.18 eV wide at half its height in the cold, and 0.52 eV at 300 K. The two states' parabolas cross 0.09 eV up, which is the classical barrier to capture without light. Any error in HSE06's gap passes into these energies. This capture is at the level (0/−1), 1.51 eV above the valence-band top and 0.57 eV below the conduction-band bottom. That isn't among the levels above, since the state at a charge of 0 misses being stable by 0.01 eV where it comes nearest. In that state, with one unpaired electron and 81% of the atoms' spin on one Si and four Te, it has 4 Te at 2.66 Å, where Al had 4 Te at 2.62 Å. One pair of parabolas doesn't describe so long a move, so the phonons' energy, the Huang–Rhys factor and the barrier can't be trusted. In our tests in GaN, this method's emission peaks were 0.15 to 0.9 eV too low.", "These further numbers aren't settled. At a charge of 0 the search for a trapped electron found one that is bound by 0.63 eV, but only 23% of it lies on its leading atom. The distortion that traps the electron costs 0.29 eV, so that its light would peak at 1.15 eV.", "With the Fermi level less than 0.28 eV above the valence-band top its energy is below zero, so it would form until it had pushed the Fermi level back."]}, "run_times": {"this_property": ["Our DFT code, r²SCAN single point, 2 runs (8 atoms): 8 s (36 k-points) and 14 s (200 k-points) on 4 vCPUs (Intel Xeon 6975P-C).", "Our DFT code, r²SCAN single point with band energies, 3 runs (8 atoms): from 8 s (36 k-points, bands at 13 k-points) to 22 s (36 k-points, bands at 49 k-points) on 4 vCPUs, summing to 38 s.", "Our DFT code, HSE06 single point with band energies (8 atoms, 75 k-points, bands at 2 k-points): 61 s on 16 vCPUs (Intel Xeon).", "Our DFT code, r²SCAN DFPT Γ-point phonons, permittivity and Born charges with their ground state (8 atoms, 75 k-points, 7×7×7 k-mesh for the density and further k-points of its own for the field's response): 3.4 min on 4 vCPUs (Intel Xeon 6975P-C).", "pydefect, finite-size charge corrections, 25 runs: 2 to 4 s each on 4 vCPUs, summing to 73 s.", "Its runs, timed or not, include those on the perfect crystal, and any on an element, but not those behind its hull of competing phases."]}}